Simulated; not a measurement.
{"formula": "CuSO4", "space_group": "Pnma", "property": "relaxed structure and ground state", "method": {"name": "BLYP", "program": "dft", "in_general": "The crystal is relaxed with density functional theory in a plane-wave PAW code, using BLYP, a GGA functional, with spin. DFT starts from a learned potential's guess (PET-MAD or PET-OMat) where that lies near the starting structure, and from the starting structure too where the guess goes far. A few collinear magnetic orders are tried wherever a moment survives, and the relaxation keeps the starting symmetry unless such an order lowers it. All this is at 0 K, for perfectly ordered crystals, without zero-point energy, spin–orbit coupling, a Hubbard U or long-range dispersion forces."}, "values": {"volume_Å3_per_atom": 12.81, "density_g_per_cm3": 3.45, "formation_energy_eV_per_atom": -0.976, "band_gap_eV": 0.51, "least_direct_gap_eV": 0.62, "magnetic_order": "antiferromagnetic", "net_spin_moment_μB_per_formula_unit": 0.0, "largest_atomic_spin_moment_μB": 0.57}, "structure": {"cell": {"a": 8.482, "b": 6.987, "c": 5.189}, "sites": [["Cu", "4a", 0, 0, 0], ["S", "4c", 0.1874, 0.25, 0.4145], ["O", "4c", 0.1166, 0.25, 0.6708], ["O", "4c", 0.3723, 0.25, 0.4325], ["O", "8d", 0.1503, 0.0713, 0.2665]], "relaxed_in": "BLYP", "starting_structure": "a measured one from the Crystallography Open Database", "before_relaxation": {"space_group": "Pnma", "cell": {"a": 8.409, "b": 6.709, "c": 4.833}, "sites": [["Cu", "4a", 0, 0, 0], ["S", "4c", 0.1836, 0.25, 0.4498], ["O", "4c", 0.1293, 0.25, 0.7353], ["O", "4c", 0.3646, 0.25, 0.4385], ["O", "8d", 0.1328, 0.0674, 0.3083]]}}, "measured": ["Measured at an unlisted temperature: a = 8.409 Å, b = 6.709 Å and c = 4.833 Å (Wildner and Giester, Mineralogy and Petrology, 1988; COD 9009830). The relaxed volume is 12.8% larger. In the measured cell, the relaxed fractional coordinates put the farthest atom 0.33 Å from its measured place."], "notes_on_the_results": {"notes": ["Relaxed CuSO₄: space group Pnma, 24 atoms in the primitive cell, 12.81 Å³ per atom, 3.45 g/cm³", "Neighbours: Cu has 6 O (2 at 1.95, 2 at 2.08 and 2 at 2.64 Å) [CuO₆ octahedron, uneven bonds, angles 75 to 105°]. S has 4 O (1 at 1.46, 2 at 1.50 and 1 at 1.57 Å). O1 has 1 S at 1.46 Å and 2 Cu at 2.64 Å. O2 has 1 S at 1.57 Å and 2 Cu at 2.08 Å. O3 has 1 S at 1.50 Å and 1 Cu at 1.95 Å (S–O–Cu 136°). The shortest Cu–Cu distance is 3.49 Å.", "Formation energy: −0.976 eV per atom, from fcc Cu (space group Fm-3m), orthorhombic S₈ (space group Fddd) and O₂ molecules.", "Magnetism: antiferromagnetic, with no net moment. Spins are opposed in all of the Cu–Cu pairs at 3.49 Å and in none at 4.97 Å. The spins form alternating (010) layers, 3.5 Å apart. The moments within atomic spheres, whose radii are about 0.4 of each atom's shortest bond and so grow with it, are Cu ±0.57, O3 ±0.03 μB.", "This is the lowest state found from 28 collinear starts. On one structure close to the final one, rougher runs with fewer k-points give the states these energies in meV per Cu, by the share of Cu–Cu pairs that are opposed: this order (all at 3.49 Å and none at 4.97 Å), −56; all at 3.49 Å and half at 4.97 Å, −45; half at 3.49 Å and half at 4.97 Å, −42; all at 3.49 Å and all at 4.97 Å, −33; parallel, 0. With each relaxed and with the full k-points, this state lies 45 meV per Cu below parallel spins. The list leaves out further states, from −28 up. In the list, the state at 0 is a metal.", "Band gap (BLYP): 0.51 eV, indirect, from Γ to the zone-boundary point k = (0, 0.5, 0). The least direct gap is 0.62 eV, at a point near k = (0.2, 0.17, 0). Here k is in the reciprocal axes of the conventional cell."]}, "run_times": {"this_calculation": ["BLYP single point, 11 runs (24 atoms): from 5 s (72 k-points, light settings) to 36 s (72 k-points, spin-polarised, light settings) on 4 vCPUs (AMD EPYC), summing to 4.0 min.", "BLYP single point, 26 runs (spin-polarised): from 6 s (24 atoms, 72 k-points, light settings) to 66 s (48 atoms, 40 k-points, light settings) on 16 vCPUs, summing to 11 min.", "BLYP relaxation, 4 runs (24 atoms, spin-polarised): from 35 s (72 k-points, 2 steps) to 3.4 min (144 k-points, 11 steps) on 16 vCPUs, summing to 8.1 min.", "BLYP single point with band energies, 2 runs (24 atoms, 120 k-points, spin-polarised): 44 s (bands at 30 k-points) and 55 s (bands at 133 k-points) on 16 vCPUs (Intel Xeon).", "Together these used 5.8 vCPU-hours."]}}